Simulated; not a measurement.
{"material": "Pb(111) on B-ended MoB₂(0001) (rhombohedral MoB₂ structure)", "family": "metal films on borides", "design": {"metal": "Pb(111)", "substrate": "MoB2(0001):B"}, "interface": "Pb(111) on B-ended MoB₂(0001) (rhombohedral MoB₂ structure)", "metal_structure": "fcc", "model": "A clean film on a clean face, at 0 K. It is strained to a common cell with at least six of its atoms to a layer, and never to a smaller one or a multiple of that, even where the two lattices match, so it usually meets the face at many different sites. The work of adhesion is the work to part them, or twice the metal's surface energy if that is less. The contact angle follows from it by the Young–Dupré equation.", "method": "r²SCAN+rVV10 with PAW at 450 eV, in the DFT code. The learned potential PET-MAD searched for the face's reconstruction and the film's placing, and DFT relaxed the lowest that it found, with the ceramic's lower half held and the film's outer layers rigid. There is no dipole correction. Each material's crystal and surface energy, and an insulator's band edges, were calculated once beforehand, and aren't among this design's timed runs.", "check_against_measurements": {"summary": "The work of adhesion was compared with published wetting, mostly read at second hand (Samsonov 1973, Passerone 2006 and 2007, and others). Nearly all is of liquid drops, whose works were divided by 0.78, the median ratio of the liquids' measured tensions to the calculated surface energies. On 18 pairs, changes were 1.21 J/m² off, against 1.36 for predicting none. All 18 were calculated to wet fully, though 13 were measured at over 90°, perhaps on oxidised faces. Each value is then twice the metal's surface energy, whatever the substrate. With one disputed pair, Cu on TiB₂, the method is no better than predicting no change. The height is unchecked. Those pairs are all on TiB₂, ZrB₂ and HfB₂, so the other borides are unchecked, as are films of Sb, Bi and compounds.", "properties": {"work of adhesion": {"bar": "missed, with an error in a change of 1.21 J/m² where at most 0.45 was allowed, and 55% of signs right where 80% were needed", "least_change_taken_as_resolved": "1.3 J/m²"}}}, "known_limit": "The work to part is the strained film's, while the metal's surface energy is the unstrained one. The contact angle, the cap on the work of adhesion and any interface energy therefore mix the two, and may be biased where the strain changes the film's area by over 5%, as it does in this cell. The size of that bias wasn't calculated.", "warnings": ["This face's ending names its highest atoms, or an ionic crystal's highest cation, which needn't make up its whole outer plane."], "work_of_adhesion_J_per_m2": 0.93, "work_to_part_J_per_m2": 1.47, "work_to_part_before_sides_relax_J_per_m2": 1.63, "work_to_part_by_PET_MAD_J_per_m2": 0.98, "given_back_as_sides_relax_J_per_m2": {"film": 0.15, "ceramic": 0.01}, "contact_angle_degrees": 0, "metal_surface_energy_J_per_m2": 0.47, "ceramic_surface_energy_mean_of_both_faces_J_per_m2": 3.67, "first_layer_above_highest_ceramic_atom_angstrom": 2.6, "first_layer_to_nearest_ceramic_atom": {"Pb–B": {"least_angstrom": 2.71, "mean_angstrom": 2.74, "film_atoms": 7, "film_atoms_near_the_least": 7, "near_means_within_angstrom": 0.35}, "Pb–Mo": {"least_angstrom": 3.94, "mean_angstrom": 4.35, "film_atoms": 7, "film_atoms_near_the_least": 1, "near_means_within_angstrom": 0.35}}, "in_the_top_angstrom_of_a_cell_of_the_bare_face": "2 B", "area_angstrom2": 70.6, "film_principal_strains": [-0.0258, -0.0258], "angle_as_laid_between_film_shortest_in_plane_bond_and_face_shortest_repeat_degrees": 19.1, "k_mesh": [3, 3, 1], "crystals": ["MoB₂ is indexed in R-3m, with a = 3.010 Å, c = 20.848 Å, as DFT relaxed it. It started from the Materials Project's entry mp-2331, which PET-MAD relaxed first."], "structure_relaxed_by_PET_MAD": {"cell_angstrom": [[9.029, 0.0, 0.0], [4.514, 7.819, 0.0], [0.0, 0.0, 34.864]], "elements": ["B", "B", "B", "B", "B", "B", "B", "B", "B", "B", "B", "B", "B", "B", "B", "B", "B", "B", "Mo", "Mo", "Mo", "Mo", "Mo", "Mo", "Mo", "Mo", "Mo", "B", "B", "B", "B", "B", "B", "B", "B", "B", "B", "B", "B", "B", "B", "B", "B", "B", "B", "Mo", "Mo", "Mo", "Mo", "Mo", "Mo", "Mo", "Mo", "Mo", "B", "B", "B", "B", "B", "B", "B", "B", "B", "B", "B", "B", "B", "B", "B", "B", "B", "B", "Mo", "Mo", "Mo", "Mo", "Mo", "Mo", "Mo", "Mo", "Mo", "B", "B", "B", "B", "B", "B", "B", "B", "B", "B", "B", "B", "B", "B", "B", "B", "B", "B", "Mo", "Mo", "Mo", "Mo", "Mo", "Mo", "Mo", "Mo", "Mo", "Pb", "Pb", "Pb", "Pb", "Pb", "Pb", "Pb", "Pb", "Pb", "Pb", "Pb", "Pb", "Pb", "Pb", "Pb", "Pb", "Pb", "Pb", "Pb", "Pb", "Pb", "Pb", "Pb", "Pb", "Pb", "Pb", "Pb", "Pb"], "positions_angstrom": [[6.02, 6.945, 17.797], [3.012, 1.739, 17.796], [4.514, 4.343, 17.807], [9.037, 6.95, 17.793], [6.019, 1.735, 17.807], [7.525, 4.342, 17.806], [12.036, 6.942, 17.793], [9.024, 1.737, 17.799], [10.529, 4.348, 17.789], [4.514, 7.814, 17.792], [1.502, 2.606, 17.791], [3.002, 5.21, 17.781], [7.527, 7.819, 17.792], [4.51, 2.606, 17.794], [6.021, 5.214, 17.796], [10.538, 7.812, 17.785], [7.523, 2.601, 17.796], [9.032, 5.218, 17.783], [4.507, 6.084, 16.184], [1.502, 0.868, 16.193], [3.01, 3.483, 16.184], [7.528, 6.076, 16.185], [4.514, 0.863, 16.185], [6.016, 3.475, 16.194], [10.532, 6.082, 16.152], [7.513, 0.866, 16.184], [9.03, 3.478, 16.186], [4.511, 7.818, 14.612], [1.502, 2.605, 14.612], [3.009, 5.211, 14.603], [7.522, 7.818, 14.612], [4.51, 2.605, 14.611], [6.017, 5.212, 14.611], [10.53, 7.821, 14.603], [7.521, 2.604, 14.612], [9.024, 5.209, 14.604], [4.513, 6.083, 13.974], [1.501, 0.869, 13.978], [3.007, 3.474, 13.974], [7.518, 6.081, 13.975], [4.509, 0.87, 13.975], [6.015, 3.475, 13.979], [10.53, 6.082, 13.961], [7.521, 0.871, 13.974], [9.024, 3.473, 13.975], [0.001, 0.001, 12.393], [1.505, 2.606, 12.394], [3.012, 5.212, 12.389], [3.009, 0.001, 12.394], [4.515, 2.607, 12.393], [6.02, 5.213, 12.393], [6.019, 0.002, 12.389], [7.524, 2.607, 12.393], [9.028, 5.212, 12.389], [4.514, 6.082, 10.839], [1.505, 0.869, 10.839], [3.01, 3.475, 10.839], [7.524, 6.082, 10.839], [4.514, 0.869, 10.839], [6.019, 3.475, 10.839], [10.534, 6.082, 10.839], [7.524, 0.869, 10.839], [9.029, 3.475, 10.839], [6.019, 6.95, 10.789], [3.01, 1.738, 10.789], [4.514, 4.344, 10.789], [9.029, 6.95, 10.789], [6.019, 1.738, 10.789], [7.524, 4.344, 10.789], [12.038, 6.95, 10.789], [9.029, 1.738, 10.789], [10.534, 4.344, 10.789], [4.515, 7.819, 9.233], [1.505, 2.606, 9.233], [3.01, 5.212, 9.233], [7.524, 7.819, 9.233], [4.515, 2.606, 9.233], [6.02, 5.212, 9.233], [10.534, 7.819, 9.233], [7.524, 2.606, 9.233], [9.029, 5.212, 9.233], [6.019, 6.95, 7.6], [3.01, 1.737, 7.6], [4.514, 4.344, 7.6], [9.029, 6.95, 7.6], [6.019, 1.737, 7.6], [7.524, 4.344, 7.6], [12.038, 6.95, 7.6], [9.029, 1.737, 7.6], [10.534, 4.344, 7.6], [4.514, 7.819, 6.978], [1.505, 2.606, 6.978], [3.01, 5.213, 6.978], [7.524, 7.819, 6.978], [4.514, 2.606, 6.978], [6.019, 5.213, 6.978], [10.534, 7.819, 6.978], [7.524, 2.606, 6.978], [9.029, 5.213, 6.978], [6.019, 6.95, 5.5], [3.01, 1.737, 5.5], [4.514, 4.344, 5.5], [9.029, 6.95, 5.5], [6.019, 1.737, 5.5], [7.524, 4.344, 5.5], [12.038, 6.95, 5.5], [9.029, 1.737, 5.5], [10.534, 4.344, 5.5], [13.779, 7.194, 20.346], [10.556, 6.013, 20.083], [16.34, 4.864, 20.354], [13.177, 3.783, 20.349], [14.467, 10.459, 20.35], [20.195, 9.408, 20.35], [16.952, 8.224, 20.351], [15.706, 6.765, 23.522], [12.482, 5.646, 23.477], [9.266, 4.536, 23.479], [15.067, 3.413, 23.508], [16.359, 10.112, 23.524], [13.134, 9.002, 23.517], [18.94, 7.878, 23.487], [17.635, 6.406, 26.504], [14.41, 5.289, 26.504], [11.186, 4.172, 26.504], [7.961, 3.055, 26.504], [18.28, 9.757, 26.504], [15.055, 8.64, 26.504], [11.831, 7.523, 26.504], [13.766, 7.151, 29.364], [10.541, 6.034, 29.364], [16.345, 4.917, 29.364], [13.121, 3.8, 29.364], [14.41, 10.502, 29.364], [20.215, 9.385, 29.364], [16.99, 8.268, 29.364]]}, "structure_relaxed_by_DFT": {"cell_angstrom": [[9.029, 0.0, 0.0], [4.514, 7.819, 0.0], [0.0, 0.0, 34.864]], "elements": ["B", "B", "B", "B", "B", "B", "B", "B", "B", "B", "B", "B", "B", "B", "B", "B", "B", "B", "Mo", "Mo", "Mo", "Mo", "Mo", "Mo", "Mo", "Mo", "Mo", "B", "B", "B", "B", "B", "B", "B", "B", "B", "B", "B", "B", "B", "B", "B", "B", "B", "B", "Mo", "Mo", "Mo", "Mo", "Mo", "Mo", "Mo", "Mo", "Mo", "B", "B", "B", "B", "B", "B", "B", "B", "B", "B", "B", "B", "B", "B", "B", "B", "B", "B", "Mo", "Mo", "Mo", "Mo", "Mo", "Mo", "Mo", "Mo", "Mo", "B", "B", "B", "B", "B", "B", "B", "B", "B", "B", "B", "B", "B", "B", "B", "B", "B", "B", "Mo", "Mo", "Mo", "Mo", "Mo", "Mo", "Mo", "Mo", "Mo", "Pb", "Pb", "Pb", "Pb", "Pb", "Pb", "Pb", "Pb", "Pb", "Pb", "Pb", "Pb", "Pb", "Pb", "Pb", "Pb", "Pb", "Pb", "Pb", "Pb", "Pb", "Pb", "Pb", "Pb", "Pb", "Pb", "Pb", "Pb"], "positions_angstrom": [[6.022, 6.944, 17.771], [3.015, 1.741, 17.769], [4.514, 4.344, 17.773], [9.038, 6.948, 17.746], [6.022, 1.735, 17.774], [7.526, 4.346, 17.774], [12.034, 6.945, 17.746], [9.025, 1.738, 17.768], [10.533, 4.351, 17.745], [4.514, 7.814, 17.777], [1.503, 2.609, 17.778], [3.003, 5.216, 17.744], [7.53, 7.82, 17.779], [4.512, 2.607, 17.77], [6.022, 5.216, 17.767], [10.537, 7.811, 17.746], [7.527, 2.602, 17.768], [9.037, 5.218, 17.745], [4.515, 6.08, 16.186], [1.506, 0.868, 16.202], [3.008, 3.478, 16.187], [7.528, 6.082, 16.187], [4.517, 0.869, 16.187], [6.021, 3.475, 16.195], [10.534, 6.082, 16.149], [7.524, 0.865, 16.186], [9.029, 3.476, 16.187], [4.517, 7.817, 14.612], [1.504, 2.606, 14.612], [3.011, 5.211, 14.603], [7.526, 7.821, 14.612], [4.515, 2.607, 14.612], [6.021, 5.212, 14.612], [10.536, 7.821, 14.603], [7.524, 2.605, 14.612], [9.028, 5.213, 14.603], [4.517, 6.081, 13.996], [1.506, 0.868, 14.004], [3.01, 3.473, 13.996], [7.523, 6.082, 13.996], [4.514, 0.87, 13.996], [6.02, 3.475, 14.0], [10.534, 6.081, 13.98], [7.526, 0.869, 13.996], [9.028, 3.474, 13.996], [0.001, 0.0, 12.392], [1.505, 2.606, 12.392], [3.011, 5.212, 12.386], [3.009, 0.0, 12.392], [4.514, 2.606, 12.391], [6.02, 5.213, 12.39], [6.019, 0.002, 12.386], [7.524, 2.606, 12.39], [9.028, 5.212, 12.386], [4.514, 6.082, 10.839], [1.505, 0.869, 10.839], [3.01, 3.475, 10.839], [7.524, 6.082, 10.839], [4.514, 0.869, 10.839], [6.019, 3.475, 10.839], [10.534, 6.082, 10.839], [7.524, 0.869, 10.839], [9.029, 3.475, 10.839], [6.019, 6.95, 10.789], [3.01, 1.738, 10.789], [4.514, 4.344, 10.789], [9.029, 6.95, 10.789], [6.019, 1.738, 10.789], [7.524, 4.344, 10.789], [12.038, 6.95, 10.789], [9.029, 1.738, 10.789], [10.534, 4.344, 10.789], [4.515, 7.819, 9.233], [1.505, 2.606, 9.233], [3.01, 5.212, 9.233], [7.524, 7.819, 9.233], [4.515, 2.606, 9.233], [6.02, 5.212, 9.233], [10.534, 7.819, 9.233], [7.524, 2.606, 9.233], [9.029, 5.212, 9.233], [6.019, 6.95, 7.6], [3.01, 1.737, 7.6], [4.514, 4.344, 7.6], [9.029, 6.95, 7.6], [6.019, 1.737, 7.6], [7.524, 4.344, 7.6], [12.038, 6.95, 7.6], [9.029, 1.737, 7.6], [10.534, 4.344, 7.6], [4.514, 7.819, 6.978], [1.505, 2.606, 6.978], [3.01, 5.213, 6.978], [7.524, 7.819, 6.978], [4.514, 2.606, 6.978], [6.019, 5.213, 6.978], [10.534, 7.819, 6.978], [7.524, 2.606, 6.978], [9.029, 5.213, 6.978], [6.019, 6.95, 5.5], [3.01, 1.737, 5.5], [4.514, 4.344, 5.5], [9.029, 6.95, 5.5], [6.019, 1.737, 5.5], [7.524, 4.344, 5.5], [12.038, 6.95, 5.5], [9.029, 1.737, 5.5], [10.534, 4.344, 5.5], [13.77, 7.267, 20.431], [10.555, 6.011, 20.085], [16.353, 4.826, 20.429], [13.208, 3.841, 20.424], [14.506, 10.455, 20.444], [20.13, 9.432, 20.418], [16.905, 8.209, 20.441], [15.706, 6.778, 23.537], [12.466, 5.665, 23.519], [9.278, 4.547, 23.521], [15.061, 3.42, 23.555], [16.348, 10.118, 23.537], [13.134, 9.002, 23.538], [18.931, 7.87, 23.52], [17.64, 6.4, 26.452], [14.415, 5.283, 26.452], [11.19, 4.166, 26.452], [7.966, 3.049, 26.452], [18.284, 9.751, 26.452], [15.06, 8.634, 26.452], [11.835, 7.517, 26.452], [13.77, 7.145, 29.312], [10.546, 6.028, 29.312], [16.35, 4.911, 29.312], [13.125, 3.794, 29.312], [14.415, 10.496, 29.312], [20.219, 9.379, 29.312], [16.995, 8.262, 29.312]]}, "work_of_adhesion_is_capped": "The calculated work to part is larger than the metal's own work of cohesion, so the work of adhesion is the latter. The work to part is the interface's, and a margin of under about 0.1 J/m² doesn't settle which would break first.", "run_times": ["search of a film's placings with PET-MAD (136 atoms): 47 s on 16 vCPUs (AMD EPYC).", "r²SCAN+rVV10 relaxation of a slab, 5 runs (28 to 136 atoms): 26 to 231 s each on 16 vCPUs (AMD EPYC)."]}